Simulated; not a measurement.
{"material": "amorphous SiO₂/largely crystalline HfO₂ with an oxide layer of 50% Al and 50% Ho, at 10.9×10¹⁴ cations/cm²", "family": "thinner and thicker dipole layers between amorphous silica and largely crystalline hafnia", "design": {"dopant": "Al", "codopant": "Ho", "share": 50, "cations": 12}, "added_cations_1e14_per_cm2": {"Al": 5.44, "Ho": 5.44}, "method": "Learned potentials made this structure. NEP89 quenched the two films, and PET-MAD relaxed them, and then, with every mass set to 25 u, melted the middle of the stack at 5000 K, held it at 3200 K for 4.5 ps, cooled it to 1400 K in 9 ps and then to 100 K, and relaxed it. r²SCAN in our DFT code at 500 eV (PAW, Γ point, dipole correction) then relaxed it for up to 12 steps, towards 0.12 eV/Å. Atoms tagged 0 stayed where the potentials put them, and those tagged 2 moved as one body. The undoped stacks' and crystalline oxides' values were calculated beforehand in our DFT code, with the same PAW files. A threshold shift is the vacuum step of a blank, which is the same stack with a layer of HfO₂, less this stack's. The learned potential is poor for open 4f shells, so it melted Y in place of Ho, and only the DFT relaxation tells the two apart. There Ho is trivalent, with its 4f electrons held in the core, so their levels are left out of the gap. The blank's layer has as many cations as this one. What HSE06 adds to the blank is taken from a blank with eight. No cell was tested for whether bonds still join the silica to the hafnia.", "check_against_measurements": "At this dose the method failed its check. With La, Al and Y, mean shifts from the blank were 0.37 V off, where predicting no shift gives 0.29, though the three came out in the measured order. From the stack with no layer, which wasn't the check's zero, they were 0.20 V off. The measured values were interpolated or scaled from other doses, and the other elements and quantities are unchecked at this one. Measured with Al alone, in other stacks: +40 mV for each 10¹⁴/cm² (Suarez-Segovia et al., IEEE Electron Device Letters), and +0.12 V for 0.56 nm of its oxide (Zheng et al., IEEE Transactions on Electron Devices, 2022). No measured shift was compared for Ho.", "limits": "There is no silicon channel, gate metal or fixed charge, and the layer was put at the interface by hand. The potentials have no explicit long-range electrostatics. PET-MAD's energies favour large dipoles more than r²SCAN's do, so it probably exaggerates differences between layers. The slab's free faces can set its gap. The melt's height is fixed by an assumed volume for each oxide, which the added thickness mostly repeats.", "note": "This is one small glass. Its step scatters from glass to glass by 0.6 to 1.2 V, depending on the layer, so only the mean of many is a prediction. A state's shares are as our DFT code divides it among the atoms, and another division would give other shares.", "caution": "Some of these results are doubtful; see the notes after them.", "zero_of_the_shifts": "The blank only adds HfO₂ to HfO₂, which should shift nothing, yet its vacuum step lies 0.41 ± 0.05 V from that of the stack with no layer, for an unknown cause. So the zero of these shifts is unsure by about that much, and those from the blank were mostly more negative than the measured ones. This layer's mean shift is negative from the blank and positive from the stack with no layer, so the calculation doesn't show which way it moves a threshold.", "threshold_shift_of_all_cells_V": {"mean": -0.282, "standard_error": 0.087, "cells": 128, "mean_from_the_stack_with_no_layer": 0.128}, "r2SCAN": {"vacuum_step_hafnia_less_silica_eV": -0.94, "slab_gap_eV": 4.375, "highest_filled_state_shares": {"O": 0.95, "Si": 0.0, "Hf": 0.04, "Al": 0.0, "Ho": 0.0}, "lowest_empty_state_shares": {"O": 0.58, "Si": 0.05, "Hf": 0.08, "Al": 0.05, "Ho": 0.25}, "threshold_shift_V": -0.906, "largest_force_left_eV_per_angstrom": 0.111, "dopants": {"Al": {"effective_coordination_number": 4.29, "oxygen_bond_angstrom": 1.8, "share_of_its_oxygens_on_Si": 0.29, "share_of_its_oxygens_on_Hf": 0.62}, "Ho": {"effective_coordination_number": 4.95, "oxygen_bond_angstrom": 2.243, "share_of_its_oxygens_on_Si": 0.3, "share_of_its_oxygens_on_Hf": 0.52}}, "Si_O_Si_bridges": 42, "oxygens_on_one_Si": 12, "O_O_bonds": 0}, "structure_from_the_learned_potentials": {"cell_angstrom": [10.5, 10.5, 30.0], "elements": "O O Si O O O O Si Si O O Si O O O Si O O Si Si Si O O Si O O O Si O O Si Si O O O O O Si Si O O O Si Si O O Si O O Si O O O O O O O O O Si O Si Si O O O O Si Si O O Si O Hf O Hf O Hf Hf O O Hf Hf O O O O Hf O O O O O O O Hf O Hf O Hf O Hf O O Hf O O Hf O O O Hf O Hf O O O O O Hf O O O Hf O O O O Hf Hf O Hf Hf Hf O O O Hf O O O O O Hf Al Al O O O O O O O Ho O Al O Ho O O O Al Ho O O O O Al Ho O Al Ho Ho O", "tags": "011101000101001110010010000011001100010010101110111010100001101011110111112211121121222211222112111112122111222222221111121112121221121222211222111111111111111111111111111111", "positions_angstrom": [[2.293, 9.936, 7.255], [7.779, 0.787, 10.243], [3.96, 7.479, 11.459], [2.712, 5.07, 11.025], [10.026, 10.475, 7.46], [9.998, 7.926, 14.423], [7.614, 9.796, 6.151], [3.198, 8.731, 6.66], [0.568, 2.601, 8.728], [3.376, 1.492, 12.392], [9.346, 1.275, 5.363], [3.161, 2.4, 13.748], [1.461, 1.271, 8.736], [9.196, 4.045, 5.494], [5.597, 2.697, 11.93], [6.121, 6.356, 9.87], [4.136, 6.424, 12.675], [6.15, 9.936, 8.307], [1.002, 10.329, 8.154], [6.676, 3.903, 11.883], [3.392, 6.002, 7.537], [3.493, 7.612, 7.813], [6.606, 4.6, 13.383], [0.441, 7.893, 5.86], [5.853, 1.203, 6.345], [0.282, 7.858, 7.502], [1.754, 5.787, 7.603], [6.083, 5.442, 6.802], [7.012, 7.482, 10.693], [5.1, 0.518, 10.568], [0.398, 6.431, 8.312], [9.341, 2.633, 6.284], [6.383, 4.946, 10.677], [3.677, 2.753, 10.114], [2.081, 8.043, 5.588], [0.166, 2.857, 7.186], [4.703, 9.292, 6.179], [2.945, 4.129, 9.725], [6.062, 10.117, 6.69], [10.09, 9.16, 5.279], [3.064, 4.02, 13.439], [6.029, 2.026, 8.806], [1.963, 4.796, 12.458], [9.2, 10.286, 6.055], [0.948, 9.412, 9.485], [1.441, 3.824, 9.24], [0.986, 8.222, 10.575], [9.614, 5.577, 7.716], [9.721, 1.305, 12.189], [4.414, 1.845, 11.202], [9.783, 2.409, 9.71], [6.267, 6.156, 8.245], [2.196, 8.372, 14.137], [4.55, 5.86, 6.335], [2.503, 8.024, 11.114], [10.116, 6.56, 5.348], [7.469, 5.895, 6.029], [5.995, 3.833, 6.806], [8.076, 2.392, 7.263], [6.32, 0.588, 9.495], [1.244, 6.084, 13.155], [9.087, 5.544, 6.14], [8.823, 1.886, 10.884], [3.85, 4.76, 8.506], [0.008, 8.576, 11.763], [0.802, 3.723, 12.148], [4.599, 6.828, 10.109], [0.977, 7.279, 14.246], [6.465, 2.39, 7.288], [8.092, 3.16, 11.604], [0.506, 6.795, 9.859], [6.566, 8.293, 12.097], [7.87, 7.574, 19.704], [4.658, 0.34, 20.602], [4.6, 0.298, 22.712], [8.092, 1.56, 24.29], [0.619, 1.904, 19.665], [1.032, 5.697, 20.59], [2.558, 2.941, 19.384], [6.338, 2.711, 24.719], [1.441, 6.653, 15.721], [3.016, 8.126, 18.987], [9.838, 4.145, 23.188], [4.001, 4.342, 18.859], [4.6, 5.547, 22.706], [9.845, 0.269, 24.665], [1.089, 0.303, 22.707], [4.594, 6.807, 24.288], [5.462, 1.861, 19.642], [6.119, 4.011, 16.919], [9.848, 7.96, 24.717], [8.096, 8.276, 22.904], [4.597, 8.274, 22.899], [2.889, 1.678, 17.932], [9.923, 6.841, 20.86], [4.593, 1.56, 24.291], [1.85, 4.066, 16.345], [4.463, 5.472, 20.522], [5.612, 0.777, 16.982], [0.492, 5.516, 17.101], [7.533, 2.015, 15.946], [1.09, 1.56, 24.289], [5.118, 9.17, 15.409], [1.089, 3.027, 22.898], [1.092, 6.81, 24.284], [8.261, 1.809, 18.601], [1.0, 4.418, 18.968], [6.39, 2.317, 17.949], [6.349, 0.269, 24.662], [4.592, 3.021, 22.896], [2.842, 5.518, 24.65], [9.845, 9.397, 23.191], [8.088, 5.553, 22.707], [2.841, 4.14, 23.185], [8.09, 3.026, 22.9], [1.084, 5.551, 22.704], [2.934, 1.56, 20.775], [2.722, 4.319, 21.085], [6.191, 9.511, 20.928], [9.802, 8.327, 19.402], [0.738, 6.985, 18.641], [2.842, 7.958, 24.716], [8.311, 4.712, 18.923], [1.278, 0.262, 20.64], [9.781, 4.267, 21.009], [6.343, 5.518, 24.664], [2.696, 6.795, 20.458], [6.342, 7.959, 24.721], [3.521, 7.89, 15.532], [6.348, 9.393, 23.193], [8.1, 0.302, 22.709], [9.625, 3.227, 19.129], [8.137, 5.718, 20.597], [6.341, 4.144, 23.19], [2.9, 9.511, 21.017], [9.84, 2.711, 24.717], [2.842, 0.268, 24.658], [8.094, 6.807, 24.292], [2.841, 2.709, 24.716], [0.685, 1.013, 16.517], [10.078, 9.632, 20.881], [1.095, 8.277, 22.894], [9.839, 5.519, 24.66], [2.846, 9.393, 23.191], [2.013, 0.258, 17.426], [5.062, 9.647, 17.203], [3.448, 6.925, 17.418], [6.485, 8.647, 17.672], [6.323, 4.793, 20.985], [9.169, 5.961, 16.35], [9.874, 3.019, 14.631], [9.966, 3.468, 17.094], [4.509, 9.582, 18.952], [8.128, 4.056, 15.632], [8.176, 9.994, 15.136], [0.166, 2.515, 13.156], [9.257, 9.065, 17.611], [4.047, 4.74, 16.661], [7.369, 9.635, 12.418], [1.611, 2.025, 14.227], [4.785, 6.232, 15.223], [5.535, 6.055, 13.639], [9.053, 0.63, 16.811], [3.112, 9.454, 16.891], [6.756, 7.311, 13.41], [4.985, 8.673, 11.917], [1.423, 9.695, 18.829], [6.282, 8.416, 19.462], [9.364, 9.646, 13.112], [4.348, 2.096, 14.772], [0.76, 2.717, 15.839], [8.124, 8.001, 16.06], [6.094, 0.658, 14.82], [5.039, 7.162, 19.681]]}, "structure_after_r2SCAN": {"cell_angstrom": [10.5, 10.5, 30.0], "elements": "O O Si O O O O Si Si O O Si O O O Si O O Si Si Si O O Si O O O Si O O Si Si O O O O O Si Si O O O Si Si O O Si O O Si O O O O O O O O O Si O Si Si O O O O Si Si O O Si O Hf O Hf O Hf Hf O O Hf Hf O O O O Hf O O O O O O O Hf O Hf O Hf O Hf O O Hf O O Hf O O O Hf O Hf O O O O O Hf O O O Hf O O O O Hf Hf O Hf Hf Hf O O O Hf O O O O O Hf Al Al O O O O O O O Ho O Al O Ho O O O Al Ho O O O O Al Ho O Al Ho Ho O", "tags": "011101000101001110010010000011001100010010101110111010100001101011110111112211121121222211222112111112122111222222221111121112121221121222211222111111111111111111111111111111", "positions_angstrom": [[2.293, 9.936, 7.255], [7.76, 0.65, 10.162], [3.919, 7.412, 11.519], [2.72, 4.966, 11.028], [10.026, 10.475, 7.46], [9.719, 7.552, 14.245], [7.614, 9.796, 6.151], [3.198, 8.731, 6.66], [0.568, 2.601, 8.728], [3.437, 1.386, 12.375], [9.346, 1.275, 5.363], [3.01, 2.255, 13.7], [1.461, 1.271, 8.736], [9.196, 4.045, 5.494], [5.572, 2.679, 11.79], [6.147, 6.291, 9.87], [4.021, 6.477, 12.872], [6.15, 9.936, 8.307], [1.002, 10.329, 8.154], [6.742, 3.782, 11.782], [3.392, 6.002, 7.537], [3.493, 7.612, 7.813], [6.655, 4.426, 13.287], [0.441, 7.893, 5.86], [5.853, 1.203, 6.345], [0.282, 7.858, 7.502], [1.754, 5.787, 7.603], [6.083, 5.442, 6.802], [7.015, 7.472, 10.619], [5.074, 0.456, 10.528], [0.398, 6.431, 8.312], [9.341, 2.633, 6.284], [6.528, 4.884, 10.616], [3.612, 2.663, 10.053], [2.081, 8.043, 5.588], [0.166, 2.857, 7.186], [4.703, 9.292, 6.179], [2.943, 4.077, 9.69], [6.062, 10.117, 6.69], [10.09, 9.16, 5.279], [2.817, 3.878, 13.396], [6.029, 2.026, 8.806], [1.772, 4.571, 12.303], [9.2, 10.286, 6.055], [0.958, 9.398, 9.48], [1.429, 3.838, 9.204], [0.977, 8.199, 10.562], [9.614, 5.577, 7.716], [9.701, 1.011, 11.992], [4.393, 1.79, 11.144], [9.752, 2.342, 9.637], [6.267, 6.156, 8.245], [1.885, 8.008, 14.002], [4.55, 5.86, 6.335], [2.499, 7.98, 11.089], [10.116, 6.56, 5.348], [7.469, 5.895, 6.029], [5.995, 3.833, 6.806], [8.076, 2.392, 7.263], [6.291, 0.567, 9.47], [0.93, 5.842, 12.822], [9.087, 5.544, 6.14], [8.823, 1.714, 10.778], [3.85, 4.76, 8.506], [-0.03, 8.518, 11.732], [0.744, 3.407, 11.904], [4.617, 6.644, 10.26], [0.689, 6.911, 14.042], [6.465, 2.39, 7.288], [8.112, 2.968, 11.547], [0.509, 6.771, 9.854], [6.553, 8.192, 12.047], [7.565, 6.825, 19.345], [4.382, -0.399, 20.238], [4.315, -0.487, 22.329], [7.807, 0.774, 23.908], [0.343, 1.158, 19.231], [0.791, 4.991, 20.253], [2.288, 2.242, 18.956], [6.053, 1.926, 24.336], [1.153, 6.068, 15.374], [2.744, 7.405, 18.61], [9.553, 3.36, 22.805], [3.744, 3.625, 18.447], [4.314, 4.762, 22.323], [9.56, -0.516, 24.282], [0.804, -0.482, 22.324], [4.309, 6.022, 23.905], [5.193, 1.144, 19.325], [5.975, 3.4, 16.709], [9.563, 7.175, 24.334], [7.81, 7.49, 22.521], [4.312, 7.489, 22.516], [2.586, 1.026, 17.47], [9.631, 6.074, 20.492], [4.308, 0.775, 23.908], [1.618, 3.472, 16.107], [4.193, 4.729, 20.122], [5.406, 0.153, 16.662], [0.304, 4.925, 16.783], [7.37, 1.406, 15.704], [0.805, 0.775, 23.906], [4.951, 8.615, 15.054], [0.804, 2.242, 22.515], [0.806, 6.026, 23.901], [7.99, 1.126, 18.377], [0.73, 3.739, 18.646], [6.16, 1.674, 17.68], [6.064, -0.516, 24.279], [4.307, 2.236, 22.513], [2.556, 4.733, 24.267], [9.56, 8.612, 22.808], [7.803, 4.768, 22.324], [2.556, 3.356, 22.802], [7.804, 2.241, 22.517], [0.799, 4.766, 22.321], [2.655, 0.82, 20.327], [2.457, 3.569, 20.699], [5.904, 8.745, 20.565], [9.484, 7.578, 19.071], [0.524, 6.342, 18.326], [2.557, 7.172, 24.333], [8.056, 4.007, 18.539], [1.017, -0.468, 20.24], [9.489, 3.518, 20.666], [6.058, 4.733, 24.281], [2.452, 6.061, 20.096], [6.057, 7.174, 24.338], [3.37, 7.293, 15.146], [6.063, 8.608, 22.81], [7.815, -0.483, 22.326], [9.379, 2.537, 18.838], [7.839, 4.976, 20.223], [6.056, 3.359, 22.807], [2.611, 8.767, 20.644], [9.555, 1.926, 24.334], [2.557, -0.517, 24.275], [7.809, 6.022, 23.909], [2.556, 1.924, 24.333], [0.409, 0.328, 16.064], [9.819, 8.88, 20.502], [0.809, 7.492, 22.511], [9.554, 4.734, 24.277], [2.56, 8.608, 22.808], [1.763, -0.424, 16.991], [4.818, 9.032, 16.861], [3.152, 6.307, 17.006], [6.22, 7.999, 17.328], [6.04, 4.031, 20.596], [8.956, 5.394, 16.102], [9.698, 2.6, 14.369], [9.723, 2.767, 16.815], [4.231, 8.889, 18.589], [7.92, 3.496, 15.5], [7.927, 9.457, 15.007], [0.094, 2.228, 12.943], [8.975, 8.419, 17.335], [3.939, 4.02, 16.232], [7.311, 9.545, 12.446], [1.486, 1.673, 13.996], [4.863, 5.704, 15.138], [5.555, 5.832, 13.565], [8.842, 0.001, 16.668], [2.935, 8.845, 16.481], [6.74, 7.117, 13.287], [4.979, 8.6, 11.894], [1.214, 9.04, 18.408], [5.989, 7.683, 19.089], [9.333, 9.457, 13.153], [4.114, 2.142, 14.842], [0.522, 2.13, 15.601], [7.835, 7.408, 15.765], [6.05, 0.03, 14.571], [4.759, 6.422, 19.276]]}, "notes_on_the_results": {"known_limit": "Where our DFT code holds a lanthanide's 4f shell in the core, it uses pslibrary's PAW files with an added f projector. That projector was set by agreement with VASP, so a repeat in VASP isn't wholly independent. "}, "run_times": ["melt and quench of 2 cells with the learned potential PET-MAD, 64 runs (174 atoms): 2,247 to 5,195 s each on 4 vCPUs (AMD EPYC, Intel Xeon).", "r²SCAN relaxation in our DFT code, 128 runs (174 atoms): 154 to 872 s each on 16 vCPUs (AMD EPYC, Intel Xeon).", "HSE06 single point in our DFT code, 4 runs (174 atoms): 819 to 1,365 s each on 16 vCPUs (AMD EPYC, Intel Xeon)."]}